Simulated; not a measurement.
{"film": "CoAl", "face": "CoAl(110)", "precursor": "Co(iPr-amd)2", "co_reactants": ["AlI3", "H2"], "abbreviations": {"HiPr-amd": "N,N'-diisopropylacetamidine, C8H18N2", "iPr-amd": "N,N'-diisopropylacetamidinate, C8H17N2"}, "about": "A calculated cycle of thermal atomic layer deposition (ALD), in growth on one face of the film itself, so it says nothing of nucleation on another material. Its values are calculated, and use a measurement only where they say so. The precursor and the process may never have been tried, and volatility wasn't calculated. * marks an adsorbed species, (g) a gas and (s) a solid. Formulas show which atoms are joined, and no multiple bonds.", "caveat": "In rev-vdW-DF2's tests of this slab with Cl, CO and an adatom, a finer k-mesh than the energies' moved an energy of adsorption by up to 0.02 eV (0.8%), a wider cell (where the site was the same) by 0.006 eV (0.3%), and more held layers by 0.04 eV (1.9%), where the percentages are of those energies' mean size. The clean slab has no moment in rev-vdW-DF2, but r²SCAN+rVV10 has a magnetic state that is 41 meV an atom lower, which isn't used.", "series": ["Thermal ALD on CoAl(110) with AlI3 and then H2, in which the metal's precursor changes", "Thermal ALD on CoAl(110) from Co(iPr-amd)2, in which the co-reactant changes", "Thermal ALD from Co(iPr-amd)2 and AlI3 and then H2, in which the film or its face changes"], "conditions": "Co(iPr-amd)2 at 10 Pa for 2 s, then AlI3 at 100 Pa for 10 s, then H2 at 100 Pa for 10 s, each followed by 5 s in vacuum. Single AlI3 units are in equilibrium with larger molecules, which are taken to land as such units with no barrier.", "method": {"slab": "The slab was cut from the crystal at rev-vdW-DF2's lattice (a = 2.839 Å), and is 6.2 Å thick, with its lowest 50% of atoms held and Al and Co outermost. It's the face that NiAl and RhAl have lowest in rev-vdW-DF2, and its surface energy is 5% above that of CoAl's own lowest, (210), at the middle of the film's range of chemical potentials.", "dft": "Plane-wave PAW DFT in our DFT code. Each adsorbed fragment and each step was calculated alone on a slab about 11 to 14 Å wide. Learned potentials proposed poses and paths, and rev-vdW-DF2 gave the structures and the adsorbates' harmonic vibrations. r²SCAN+rVV10, optB88-vdW and RPBE are single points on those. optB88-vdW is close kin to rev-vdW-DF2, so their agreement shows little. RPBE has no dispersion, and can leave a molecule unbound on those structures, which acts as a false barrier to its landing, so its kinetics means little for bulky precursors. r²SCAN+rVV10 would make this slab a magnet, so for states with a moment it ran without spin, and rev-vdW-DF2's change with spin was added. ", "network": "The steps were listed by rule: the loss of each ligand, the scissions of small fragments, chosen transfers of H and of ligands, and the ways to volatile products. A step outside that list may be faster. A metal complex or silane that any of our cycles doses is taken only in the pose in which it lands, even where a step makes it on the face. Some have a form that is lower by 0.2 to about 2 eV, so such a step can be far too slow. A larger ligand breaks down only by the one or two routes that a rough search with the learned potential PET-MAD found easiest, and takes H in one order. That choice matters: for one Ru precursor, adding other cycles' carbon fragments cut the growth 7 to 600 times, and the precursor's own deposition thousands of times. The co-reactant by itself runs on all this cycle's steps, which depend on the precursor's ligands, so its own deposit, and whether growth counts as self-limited, can differ greatly between cycles on one face.", "rates": "Harmonic transition-state theory, on the adsorbates' own modes less a saddle's lowest, with those under 50 cm⁻¹ raised to that, and ideal gases with their full entropy. There's no tunnelling, and equivalent paths count once. Diffusion and a molecule's landing in its adsorbed state are assumed to have no barrier. An atom joins or leaves a solid, with no barrier, as a bare adatom. On a flat face a lone one usually lies well above the solid, so the last ligand may leave more easily at a real step or island. A metal atom can also do so with one of the face's O, as at a kink, and in a further run with one halogen. Either can give etching, which may or may not be real. Where DFT's layers of a compound film's own elements, or of Al or Zn, gather into islands, atoms also pass straight between those and the solids, which can speed etching as well as growth, though a step's values are a lone adatom's. Other atoms first have to leave theirs.", "simulation": "Our own mean-field rate equations, with 15 sites a nm² and nothing fitted to measurements, ran from the clean face for up to 100 cycles. Residues can go on building up for thousands, so even a growth that isn't marked as still changing may later fall, or stop. By-products never return, one with a metal, Si or B but no C or H leaves no faster than its vapour pressure in that functional allows (where it isn't also a reactant, and the calculated solids and 100 Pa of O2 can make it up; RPBE's is often many powers of ten above the others', and can give false etching), and the face keeps its structure. In a cycle, residues stay on top and block the face, and a solid that their chemical potentials favour is only noted. The precursor was also run by itself, on the steps that all its cycles on this face share, and once more with its metal's carbides, nitrides, oxides and phosphides free to grow and one atomic layer of the film within reach. Any carbon of its own can also become graphite, with no barrier, in a third such run, and in no other. In those three its own O, and its N except on a nitride, are crowded as its other fragments are. No other solid has a surface of its own, so the model can miss the growth of an oxide that ends a real window. The cycles ended sooner only where they repeated exactly, or were very slow to integrate. Any others are marked as still changing if their deposit varied by over 5% plus 0.005 atoms a nm² in the last 30, unless they swing. A swing's mean can depend on the time steps. The metal and each calculated compound of the film's two elements can grow, with no barrier to nucleation or to mixing, though a bare metal atom reaches a compound only through its pure solid, and one atomic layer of the earlier film can react in each cycle, or in the whole of a reactant's run by itself. Many windows rest on that depth. Bare foreign adatoms that are under 1e-20 a site name no solid, unless the face also holds islands of them, or bare carbon chains.", "crowding": "A fragment's binding weakens as in DFT's layers of it, or of one with the same two or more atoms other than H, and steeply beyond the densest, which a small cell can make too sharp for a large ligand. Any other, and NH3, is raised by the layer's spreading pressure times its van der Waals footprint, and if it's volatile by at most its binding. Any attraction in DFT's layers is left out, unless single atoms gather into islands. A gas with a calculated vapour pressure counts as volatile above 1e-4 Pa, a sharp switch that can itself start or stop the growth. Only this cycle's own layers lend their curves, so another cycle on this face may crowd the same fragment differently. A molecule that may lie on top of the layer takes almost no room, so one that evaporates slowly can pile up past a layer. A metal complex's saddle is raised as its reactants are, and any other by the mean of its two sides. There are no hydrogen bonds between unlike species, so NH3 and H2O are hindered too much. In 5678 of our rev-vdW-DF2 calculations of a fragment or a saddle in a layer of another, made after this rule was chosen, the mean rise was 0.52 eV, and 0.80 eV by this rule, whose mean error was 0.50 eV (77% of the rises' mean size). 40% of those layers were of O, CO, Cl or F, and 75% on pure metals. A full layer can jam, since a step's products need their whole size in it, which can give a false lack of growth. Growth can be very sensitive to those sizes: making one residue 7% smaller cut one cycle's a hundredfold, and giving fragments that differ only in H their own sizes, in place of one, moved some onsets by over 200 K, in several functionals alike. The model also assumes that H crowds only H, that bare metal atoms crowd only each other, that a co-reactant's own O, N, halogen, Si, B, Al or Zn species crowd only each other (but for O beside a halide or oxide precursor), and that all the rest crowd each other. In DFT's layers those groups do crowd each other. The assumption stands in for a real layer's defects and for reactions on top of it, so the groups' amounts can add up to more than a real face holds. One further run has a single group. Where a layer was calculated in two cells, and its lone fragment binds more strongly in the wider one than in the narrower, that gain is left out, as is any smaller repulsion."}, "checks_against_measurements": ["This model missed our pass mark against published processes (70% of each outcome right, and temperatures within 50 K, better than guessing their median and 75% in order). So did an earlier version, whose cases guided its changes. It ran at its own doses, on flat faces, and is fitted to no case, but wasn't built blind to any. Growth counted, self-limited or not, at any temperature that the paper tried, unless one foreign solid stayed favoured. The figures are rev-vdW-DF2's. Its new cases are too few for a pass. Of 6 processes that grew the metal, it grew it in 3, but all of those are just old cases with one more dose. In 6 that grew an oxide or a nitride, it grew no metal, but nothing else either. For 7 precursors, its temperatures of decomposition were a mean 219 K from the published ones (42% of the absolute temperature; +162 K with its sign), or 120 K (23%; +40 K) if their carbon can become graphite, against 85 K for guessing their median. Many of the published ones are only upper bounds, and one is disputed. On the old cases, which are no test of the changes, it grew the metal in 19 of the 24 that did (RPBE in 4, and rev-vdW-DF2 in 2 if every adsorbate crowds every other), and wrongly in 3 of the 11 that didn't. It was off by 78 K (16%; +58 K) in 18 lowest reported temperatures of growth, against 47 K for guessing, and by 267 K (50%; +255 K) in 8 of decomposition, or 126 K (24%; +37 K) with graphite, against 86 K. Temperatures outside 50 to 650 °C count as those ends, and without graphite 9 of the 15 precursors didn't decompose below 650 °C. Most of the processes that grew the metal burn the ligands of Ru, Rh or Ir, and none confirms the model's growth from a chloride, or of a silicide or an aluminide.", "Against the tabulated enthalpies of 26 whole reactions of 12 precursors (halides, carbonyls and RuO₄), for each molecule of precursor, the mean absolute error was 1.57 eV (47% of the mean size) in rev-vdW-DF2, 1.59 (47%) in r²SCAN+rVV10, 1.94 (57%) in optB88-vdW and 1.76 (52%) in RPBE. Every one was too far uphill in every method, so the methods' spread doesn't show this error. VASP repeated three of them in all but RPBE, and was a further 0.05 to 0.36 eV uphill (2% to 13% of the error). In rev-vdW-DF2, 93 differences between them of over 0.3 eV (5.1 on average) were 15% off, and 95% had the right sign. So rev-vdW-DF2 missed our pass mark (0.5 eV and 15%). For 3 that burn two precursors' ligands, the mean absolute error was 5.53 eV (8.9% of the mean size) in rev-vdW-DF2, 4.46 (7.1%) in r²SCAN+rVV10, 5.67 (9.1%) in optB88-vdW and 4.88 (7.8%) in RPBE. So rev-vdW-DF2 missed our pass mark (the same).", "Against 15 barriers of small molecules on Ru, Rh, Ir and NiAl, derived from measurements (three are those of functionals that match molecular beams, one of them RPBE), the mean absolute error was 0.41 eV (46% of the mean size) in rev-vdW-DF2, 0.50 (55%) in r²SCAN+rVV10, 0.35 (39%) in optB88-vdW and 0.16 (18%) in RPBE. On average rev-vdW-DF2 put the 7 from the gas 0.56 eV (77%) too low, the 5 splittings on the surface 0.29 eV (31%) too low and the 3 recombinations 0.28 eV (22%) too high. In rev-vdW-DF2, 29 differences between them of over 0.2 eV (0.87 on average) were 58% off, and 86% had the right sign. So rev-vdW-DF2 missed our pass mark (0.2 eV and 25%, with differences under 50% off and 85% right in sign). RPBE met it. Trends between faces are barely tested. No measured case had a halogen, a precursor or a large ligand, or was on Mo or a silicide.", "Against 9 binding energies of H, O and small molecules on Ru, Rh and Ir, derived from measurements, the mean absolute error was 0.33 eV (29% of the mean size) in rev-vdW-DF2, 0.49 (43%) in r²SCAN+rVV10, 0.33 (29%) in optB88-vdW and 0.29 (25%) in RPBE. In rev-vdW-DF2, all of them were too strong. RPBE's error is mostly that of NH₃ and two alkanes, which it binds too weakly or not at all. In rev-vdW-DF2, 7 differences between them of over 0.2 eV (0.61 on average) were 25% off, and 100% had the right sign. So rev-vdW-DF2 missed our pass mark (0.2 eV and 25%, with differences under 50% off and 85% right in sign). Trends between faces are barely tested. No measured case had a halogen, a precursor or a large ligand, or was on Mo or a compound."], "this_network": {"fragments": 84, "steps": {"with a saddle": 114, "with no saddle on their lowest proposed path": 2, "with an estimated top": 4, "dropped, since a fragment of theirs falls apart by itself": 1}, "layers": 15}, "how_steps_are_given": "Each functional's list is the reaction energy and the barrier (electronic, in eV), and log10 of the rate constant per second at 200, 300 and 400 °C. All are for the bare face, and count from reactants that lie apart, so crowding changes them. A rate is the constant times each reactant's coverage, and a landing's is for one site at its dose's pressure. The bonds and the prefactor are rev-vdW-DF2's, and the prefactor goes with the electronic barrier at 300 °C. The lists of fastest steps rank only scissions, chosen transfers and desorption, and not additions or most other reverse steps, which may be faster.", "cycle": {"simulation": "rev-vdW-DF2's at 400 °C", "outcome": "self-limited growth", "its last cycle's balance for each Co atom, to two figures, without traces but with side reactions, which an endless supply of gas can make huge": "Co(iPr-amd)2(g) + 2.2 AlI3(g) + 4.9 H2(g) → CoAl(s) + 1.2 AlI(g) + 1.2 CH3CN(g) + 1.5 C2H4(g) + 2.7 HCN(g) + 2.5 I2(g) + 7.8 CH4(g) + 0.053 NH3(g) + 0.048 HI(g) + 0.24 I(g)", "doubt": "For its gases to leave at 400 °C, the model's crowding has to weaken their binding: I2's by at least 2.1 eV and I's by at least 1.3 eV. On a real face they may stay, or react in another way.", "route": "One closed route along that cycle's net flows, for one unit of CoAl. Others run beside it, so its net reaction needn't be the balance. On balance this route takes up no H2.", "net": {"reaction": "Co(iPr-amd)2(g) + AlI3(g) → CoAl(s) + 2 CH3CN(g) + 7/2 C2H4(g) + 2 HCN(g) + 3/2 I2(g) + 3 CH4(g)", "electronic energy, and free energy at 200, 300 and 400 °C with each gas at 1 bar, in eV": {"rev-vdW-DF2": [7.74, -0.6, -2.15, -3.67], "r²SCAN+rVV10": [9.33, 0.99, -0.56, -2.08], "optB88-vdW": [7.67, -0.67, -2.22, -3.74], "RPBE": [5.1, -3.25, -4.79, -6.31]}, "agreement": "The functionals agree on the sign at 300 °C, where they differ by up to 4.23 eV, or 174% of its mean size.", "by_other_methods": {"about": "Enthalpy at 298 K, partly from measurement. The gases and the solid's free atoms are in each method, in Gaussians, with rev-vdW-DF2's vibrations. The atoms condense by their elements' measured enthalpies of sublimation (CRC Handbook, 2000), and a compound forms from its elements in rev-vdW-DF2. It has no spin–orbit coupling, whose lowering of a heavy atom would put deposition further downhill. No rate or simulation uses it. Against the tabulated enthalpies of 12 reductions of gaseous halides and oxides by H₂, the mean absolute error was 0.46 eV (20% of the mean size) in ωB97M-V, 0.55 (23%) in ωB97M(2) and 0.35 (15%) in CCSD(T). So ωB97M-V missed our pass mark (0.5 eV and 15%). On the 26 reactions by which the slabs' methods were checked, the mean absolute error was 0.72 eV (21% of the mean size) in ωB97M-V, 0.85 (25%) in ωB97M(2) and 0.32 (9.4%) in CCSD(T). On the 3 that burn ligands, the mean absolute error was 1.68 eV (2.7% of the mean size) in ωB97M-V, 1.68 (2.7%) in ωB97M(2) and 0.32 (2.1%) in CCSD(T) (on the 1 that gave a value). No scored case had Rh or Ir. The double hybrid ωB97M(2) can break down on Ni and Co complexes: it gives 4.0 eV for Ni(CO)4 → Ni + 4 CO, over twice CCSD(T)'s 1.9. No scored case had Co.", "enthalpy_at_25_°C_eV": {"ωB97M-V": 7.29, "ωB97M(2)": 7.42}}}, "doses": [{"dose": "Co(iPr-amd)2", "sum": "Co(iPr-amd)2(g) + Al* → CoAl(s) + 2 CH3CN(g) + 14 H2(g) + 4 C2* + 2 CN* + 2 C*", "steps": [{"step": "Co(iPr-amd)2(g) → Co(iPr-amd)2*", "rev-vdW-DF2": [-2.75, 0.0, 3.6, 3.6, 3.6], "r²SCAN+rVV10": [-2.15, 0.0, 3.6, 3.6, 3.6], "optB88-vdW": [-2.95, 0.0, 3.6, 3.6, 3.6], "RPBE": [0.74, 0.74, -12.5, -11.1, -10.1]}, {"step": "Co(iPr-amd)2* → Co(CH3CH(CH2)NC(CH3)NCH(CH3)CH3)(iPr-amd)* + H*", "rev-vdW-DF2": [-1.08, 0.47, 5.8, 6.5, 7.0], "r²SCAN+rVV10": [-1.19, 9.4, 9.5, 9.6], "optB88-vdW": [-0.88, 0.77, 2.6, 3.9, 4.8], "RPBE": [-0.44, 1.42, -4.3, -1.8, -0.1], "bonds_at_the_saddle": "C–H 1.48 Å", "log10_prefactor": 10.7}, {"step": "Co(CH3CH(CH2)NC(CH3)NCH(CH3)CH3)(iPr-amd)* → Co(iPr-amd)* + CH3CH(CH2)NC(CH3)NCH(CH3)CH3*", "rev-vdW-DF2": [-0.95, 0.93, 2.8, 4.5, 5.7], "r²SCAN+rVV10": [0.73, 4.9, 6.2, 7.1], "optB88-vdW": [-0.77, 1.02, 1.8, 3.7, 5.0], "RPBE": [-1.05, 1.17, 0.2, 2.4, 3.9], "bonds_at_the_saddle": "Co–N 2.42 Å", "log10_prefactor": 12.7}, {"step": "Co(iPr-amd)* → Co* + iPr-amd*", "rev-vdW-DF2": [-0.01, 0.48, 7.7, 8.6, 9.3], "r²SCAN+rVV10": [0.7, 5.4, 6.8, 7.7], "optB88-vdW": [0.06, 0.45, 8.0, 8.9, 9.5], "RPBE": [0.39, 0.42, 8.0, 8.8, 9.4], "bonds_at_the_saddle": "Co–N 2.45 Å", "log10_prefactor": 12.9}, {"step": "iPr-amd* → CH3CH(CH2)NC(CH3)NCH(CH3)CH3* + H*", "rev-vdW-DF2": [-0.71, 0.37, 10.4, 10.9, 11.3], "r²SCAN+rVV10": [-0.93, 0.28, 11.4, 11.7, 11.9], "optB88-vdW": [-0.59, 0.47, 9.4, 10.0, 10.5], "RPBE": [-0.55, 0.43, 9.7, 10.3, 10.7], "bonds_at_the_saddle": "C–H 1.45 Å", "log10_prefactor": 14.1}, {"step": "CH3CH(CH2)NC(CH3)NCH(CH3)CH3* → CH3CH(CH)NC(CH3)NCH(CH3)CH3* + H*", "times": "2", "rev-vdW-DF2": [-0.18, 0.38, 10.3, 10.9, 11.3], "r²SCAN+rVV10": [-0.18, 0.39, 10.2, 10.7, 11.1], "optB88-vdW": [0.42, 9.9, 10.5, 10.9], "RPBE": [0.43, 9.7, 10.4, 10.8], "bonds_at_the_saddle": "C–H 1.68 Å", "log10_prefactor": 14.2}, {"step": "CH3CH(CH)NC(CH3)NCH(CH3)CH3* → CH3CH(CH3)NC(CH3)N* + CH3CHCH*", "times": "2", "rev-vdW-DF2": [-0.6, 0.83, 5.7, 7.0, 8.0], "r²SCAN+rVV10": [-0.53, 0.9, 4.9, 6.4, 7.5], "optB88-vdW": [-0.66, 0.83, 5.6, 7.0, 8.0], "RPBE": [-1.08, 0.8, 5.9, 7.3, 8.2], "bonds_at_the_saddle": "C–N 2.12 Å", "log10_prefactor": 14.3}, {"step": "CH3CH(CH3)NC(CH3)N* → CH3CH(CH2)NC(CH3)N* + H*", "times": "2", "rev-vdW-DF2": [-0.48, 0.53, 7.6, 8.3, 8.9], "r²SCAN+rVV10": [-0.89, 10.0, 10.3, 10.5], "optB88-vdW": [-0.23, 0.72, 5.6, 6.7, 7.4], "RPBE": [0.87, 4.0, 5.4, 6.3], "bonds_at_the_saddle": "C–H 1.47 Å", "log10_prefactor": 13.0}, {"step": "CH3CH(CH2)NC(CH3)N* → CH3C(N)NCH(CH2)CH2* + H*", "times": "2", "rev-vdW-DF2": [0.0, 1.05, 3.4, 5.1, 6.3], "r²SCAN+rVV10": [1.0, 4.0, 5.6, 6.7], "optB88-vdW": [0.12, 1.17, 2.1, 4.1, 5.4], "RPBE": [0.28, 1.31, 0.6, 2.8, 4.3], "bonds_at_the_saddle": "C–H 1.52 Å", "log10_prefactor": 14.3}, {"step": "CH3C(N)NCH(CH2)CH2* → CH3C(N)NCH(CH)CH2* + H*", "times": "2", "rev-vdW-DF2": [0.47, 9.3, 10.0, 10.5], "r²SCAN+rVV10": [-0.15, 0.5, 8.9, 9.7, 10.3], "optB88-vdW": [-0.1, 0.52, 8.7, 9.5, 10.1], "RPBE": [-0.09, 0.52, 8.7, 9.5, 10.1], "bonds_at_the_saddle": "C–H 1.72 Å", "log10_prefactor": 14.1}, {"step": "CH3C(N)NCH(CH)CH2* → CH3C(N)N* + CH2CHCH*", "times": "2", "rev-vdW-DF2": [-0.43, 0.64, 7.1, 8.2, 9.0], "r²SCAN+rVV10": [-0.36, 0.66, 6.8, 8.0, 8.8], "optB88-vdW": [-0.46, 0.59, 7.6, 8.6, 9.3], "RPBE": [-0.61, 0.58, 7.7, 8.7, 9.4], "bonds_at_the_saddle": "C–N 2.10 Å", "log10_prefactor": 13.8}, {"step": "CH3C(N)N* → CH3CN* + N*", "times": "2", "rev-vdW-DF2": [-0.44, 1.26, 1.0, 3.2, 4.8], "r²SCAN+rVV10": [-0.68, 1.21, 3.7, 5.2], "optB88-vdW": [-0.37, 1.23, 1.3, 3.5, 5.1], "RPBE": [-0.32, 1.25, 1.0, 3.3, 4.9], "bonds_at_the_saddle": "C–N 2.03 Å", "log10_prefactor": 14.3}, {"step": "CH2CHCH* → CHCHCH* + H*", "times": "2", "rev-vdW-DF2": [-0.19, 0.41, 9.5, 10.1, 10.5], "r²SCAN+rVV10": [-0.3, 0.32, 10.5, 10.9, 11.2], "optB88-vdW": [-0.18, 0.43, 9.4, 10.0, 10.4], "RPBE": [0.07, 0.54, 8.2, 9.0, 9.6], "bonds_at_the_saddle": "C–H 1.64 Å", "log10_prefactor": 13.7}, {"step": "CH3CHCH* → CH3CHC* + H*", "times": "2", "rev-vdW-DF2": [-0.48, 0.35, 11.0, 11.5, 11.9], "r²SCAN+rVV10": [-0.59, 0.38, 10.8, 11.3, 11.7], "optB88-vdW": [-0.43, 0.36, 10.9, 11.5, 11.8], "RPBE": [-0.44, 11.4, 11.9, 12.2], "bonds_at_the_saddle": "C–H 1.56 Å", "log10_prefactor": 14.6}, {"step": "CHCHCH* → C2H2* + CH*", "times": "2", "rev-vdW-DF2": [-0.81, 0.38, 9.1, 9.8, 10.3], "r²SCAN+rVV10": [-1.02, 0.29, 10.0, 10.6, 11.0], "optB88-vdW": [-0.74, 0.45, 8.3, 9.2, 9.8], "RPBE": [-0.9, 0.26, 10.3, 10.8, 11.2], "bonds_at_the_saddle": "C–C 1.86 Å", "log10_prefactor": 13.1}, {"step": "CH3CHC* → CH3CC* + H*", "times": "2", "rev-vdW-DF2": [-0.17, 0.75, 6.9, 8.1, 9.0], "r²SCAN+rVV10": [-0.23, 0.76, 6.8, 8.0, 8.9], "optB88-vdW": [0.8, 6.4, 7.7, 8.6], "RPBE": [-0.1, 0.79, 6.5, 7.8, 8.7], "bonds_at_the_saddle": "C–H 1.44 Å", "log10_prefactor": 14.7}, {"step": "CH3CC* → CH2CC* + H*", "times": "2", "rev-vdW-DF2": [0.12, 0.99, 3.4, 4.9, 6.0], "r²SCAN+rVV10": [0.1, 1.0, 3.2, 4.8, 5.9], "optB88-vdW": [0.16, 1.05, 2.7, 4.4, 5.5], "RPBE": [0.19, 1.15, 1.6, 3.5, 4.8], "bonds_at_the_saddle": "C–H 1.59 Å", "log10_prefactor": 13.6}, {"step": "CH2CC* → CHCC* + H*", "times": "2", "rev-vdW-DF2": [0.03, 0.83, 4.7, 6.0, 6.9], "r²SCAN+rVV10": [-0.09, 0.77, 5.3, 6.5, 7.3], "optB88-vdW": [0.1, 0.95, 3.4, 4.9, 6.0], "RPBE": [0.39, 1.12, 3.3, 4.6], "bonds_at_the_saddle": "C–H 1.62 Å", "log10_prefactor": 13.2}, {"step": "CH3CN* → CH3CN(g)", "times": "2", "rev-vdW-DF2": [2.17, 2.17, -5.2, -1.4, 1.4], "r²SCAN+rVV10": [2.52, 2.52, -9.0, -4.4, -1.3], "optB88-vdW": [2.06, 2.06, -4.2, -0.5, 2.1], "RPBE": [1.17, 1.17, 5.4, 7.4, 8.8], "log10_prefactor": 17.7}, {"step": "CHCC* → C2* + CH*", "times": "2", "rev-vdW-DF2": [-0.06, 0.77, 4.9, 6.3, 7.3], "r²SCAN+rVV10": [-0.04, 0.78, 4.9, 6.3, 7.2], "optB88-vdW": [-0.09, 0.81, 4.5, 6.0, 7.0], "RPBE": [-0.08, 0.68, 5.9, 7.2, 8.0], "bonds_at_the_saddle": "C–C 1.98 Å", "log10_prefactor": 13.1}, {"step": "C2H2* → CHC* + H*", "times": "2", "rev-vdW-DF2": [0.25, 1.17, 2.9, 4.8, 6.2], "r²SCAN+rVV10": [0.3, 1.26, 1.9, 4.0, 5.5], "optB88-vdW": [0.25, 1.21, 2.4, 4.5, 5.9], "RPBE": [0.32, 1.18, 2.8, 4.7, 6.2], "bonds_at_the_saddle": "C–H 1.58 Å", "log10_prefactor": 15.1}, {"step": "CHC* → C2* + H*", "times": "2", "rev-vdW-DF2": [0.28, 1.3, 0.7, 2.9, 4.5], "r²SCAN+rVV10": [0.32, 1.34, 0.3, 2.6, 4.2], "optB88-vdW": [0.27, 1.33, 0.4, 2.6, 4.2], "RPBE": [0.35, 1.34, 0.2, 2.5, 4.1], "bonds_at_the_saddle": "C–H 1.62 Å", "log10_prefactor": 14.3}, {"step": "CH* → C* + H*", "times": "4", "rev-vdW-DF2": [0.9, 4.3, 5.9, 6.9], "r²SCAN+rVV10": [-0.25, 0.85, 4.9, 6.3, 7.3], "optB88-vdW": [-0.1, 0.95, 3.8, 5.4, 6.6], "RPBE": [0.11, 1.14, 1.8, 3.8, 5.2], "bonds_at_the_saddle": "C–H 1.53 Å", "log10_prefactor": 13.8}, {"step": "C* + N* → CN*", "times": "2", "rev-vdW-DF2": [0.11, 2.07, -8.5, -4.7, -2.0], "r²SCAN+rVV10": [0.22, 2.3, -11.0, -6.7, -3.7], "optB88-vdW": [0.06, 2.01, -7.9, -4.2, -1.6], "RPBE": [-0.34, 1.9, -6.7, -3.2, -0.8], "bonds_at_the_saddle": "C–N 1.89 Å", "log10_prefactor": 13.5}, {"step": "2 H* → H2*, with no saddle by assumption", "times": "14", "note": "Many starts of H2* fell apart as they relaxed on the learned potential PET-MAD, so the simulation lets it split and rejoin with no saddle, beside any path that has one. DFT didn't test that.", "reaction_energy_eV": {"rev-vdW-DF2": 1.43, "r²SCAN+rVV10": 1.67, "optB88-vdW": 1.3, "RPBE": 1.2}}, {"step": "H2* → H2(g)", "times": "14", "rev-vdW-DF2": [0.04, 0.04, 11.6, 11.5, 11.4], "r²SCAN+rVV10": [0.04, 0.04, 11.7, 11.6, 11.5], "optB88-vdW": [0.05, 0.05, 11.5, 11.4, 11.3], "RPBE": [0.0, 0.0, 12.1, 11.9, 11.8], "log10_prefactor": 11.9}, {"step": "Co* → Co(s)", "note": "r²SCAN+rVV10's energy is left out, since the adatom's borrowed change with spin wouldn't cancel against the solid's own. That functional's simulation still uses it.", "reaction_energy_eV": {"rev-vdW-DF2": -0.96, "optB88-vdW": -0.91, "RPBE": -0.7}}, {"step": "Co(s) + Al* → CoAl(s)", "reaction_energy_eV": {"rev-vdW-DF2": -0.65, "r²SCAN+rVV10": -0.53, "optB88-vdW": -0.62, "RPBE": -0.77}}]}, {"dose": "AlI3", "sum": "AlI3(g) → Al* + 3/2 I2(g)", "steps": [{"step": "AlI3(g) → AlI3*", "rev-vdW-DF2": [-3.56, 0.0, 4.6, 4.6, 4.5], "r²SCAN+rVV10": [-3.9, 0.0, 4.4, 4.6, 4.5], "optB88-vdW": [-3.36, 0.0, 4.6, 4.6, 4.5], "RPBE": [-2.09, 0.0, 4.6, 4.6, 4.5]}, {"step": "AlI3* → AlI* + 2 I*, with no saddle by assumption", "note": "Many starts of AlI3* fell apart as they relaxed on the learned potential PET-MAD, so the simulation lets it split and rejoin with no saddle, beside any path that has one. DFT didn't test that.", "reaction_energy_eV": {"rev-vdW-DF2": -0.66, "r²SCAN+rVV10": -0.79, "optB88-vdW": -0.67, "RPBE": -0.8}}, {"step": "AlI* → Al* + I*", "rev-vdW-DF2": [-0.15, 0.39, 8.2, 8.9, 9.4], "r²SCAN+rVV10": [-0.18, 0.5, 7.0, 7.9, 8.6], "optB88-vdW": [-0.06, 0.44, 7.6, 8.4, 9.0], "RPBE": [0.27, 0.79, 3.9, 5.3, 6.4], "bonds_at_the_saddle": "Al–I 3.96 Å", "log10_prefactor": 12.3}, {"step": "2 I* → I2(g)", "times": "3/2", "note": "No minimum was found for I2*, whose pieces stand for it.", "rev-vdW-DF2": [4.36, 4.36, -30.1, -22.2, -16.6], "r²SCAN+rVV10": [4.88, 4.88, -35.6, -26.7, -20.4], "optB88-vdW": [4.25, 4.25, -28.9, -21.2, -15.7], "RPBE": [3.38, 3.38, -19.7, -13.5, -9.3], "log10_prefactor": 16.2}]}, {"dose": "H2", "sum": "14 H2(g) + 4 C2* + 2 CN* + 2 C* → 7/2 C2H4(g) + 2 HCN(g) + 3 CH4(g)", "steps": [{"step": "H2(g) → H2*", "times": "14", "rev-vdW-DF2": [-0.04, 0.0, 5.8, 5.7, 5.7], "r²SCAN+rVV10": [-0.04, 0.0, 5.8, 5.7, 5.7], "optB88-vdW": [-0.05, 0.0, 5.8, 5.7, 5.7], "RPBE": [0.0, 0.0, 5.8, 5.7, 5.7]}, {"step": "H2* → 2 H*, with no saddle by assumption", "times": "14", "note": "Many starts of H2* fell apart as they relaxed on the learned potential PET-MAD, so the simulation lets it split and rejoin with no saddle, beside any path that has one. DFT didn't test that.", "reaction_energy_eV": {"rev-vdW-DF2": -1.43, "r²SCAN+rVV10": -1.67, "optB88-vdW": -1.3, "RPBE": -1.2}}, {"step": "CN* + H* → HCN*", "times": "2", "rev-vdW-DF2": [0.03, 1.0, 2.5, 4.3, 5.7], "r²SCAN+rVV10": [0.03, 1.07, 1.7, 3.7, 5.1], "optB88-vdW": [0.02, 1.03, 2.2, 4.1, 5.4], "RPBE": [0.11, 0.99, 2.5, 4.4, 5.7], "bonds_at_the_saddle": "C–H 1.41 Å", "log10_prefactor": 13.1}, {"step": "HCN* → HCN(g)", "times": "2", "rev-vdW-DF2": [2.29, 2.29, -6.8, -2.6, 0.3], "r²SCAN+rVV10": [2.67, 2.67, -10.8, -5.9, -2.5], "optB88-vdW": [2.17, 2.17, -5.5, -1.6, 1.2], "RPBE": [1.47, 1.47, 1.9, 4.6, 6.4], "log10_prefactor": 17.5}, {"step": "C2* + H* → CHC*", "times": "4", "rev-vdW-DF2": [-0.28, 1.02, 2.3, 4.2, 5.5], "r²SCAN+rVV10": [-0.32, 1.02, 2.3, 4.2, 5.5], "optB88-vdW": [-0.27, 1.06, 1.8, 3.8, 5.2], "RPBE": [-0.35, 0.99, 2.5, 4.4, 5.7], "bonds_at_the_saddle": "C–H 1.62 Å", "log10_prefactor": 13.1}, {"step": "CHC* + H* → C2H2*", "times": "1/2", "rev-vdW-DF2": [-0.25, 0.92, 3.8, 5.5, 6.8], "r²SCAN+rVV10": [-0.3, 0.96, 3.4, 5.2, 6.5], "optB88-vdW": [-0.25, 0.95, 3.4, 5.2, 6.5], "RPBE": [-0.32, 0.85, 4.5, 6.1, 7.3], "bonds_at_the_saddle": "C–H 1.58 Å", "log10_prefactor": 13.6}, {"step": "C2H2* → 2 CH*", "times": "1/2", "rev-vdW-DF2": [1.62, -3.6, -0.7, 1.4], "r²SCAN+rVV10": [0.37, 1.71, -4.6, 0.7], "optB88-vdW": [0.34, 1.58, -3.2, -0.4, 1.7], "RPBE": [0.26, 1.63, -3.7, -0.8, 1.3], "bonds_at_the_saddle": "C–C 2.11 Å", "log10_prefactor": 13.6}, {"step": "CHC* + H* → CH2C*", "times": "7/2", "rev-vdW-DF2": [0.02, 0.92, 3.8, 5.5, 6.7], "r²SCAN+rVV10": [0.06, 0.96, 3.3, 5.1, 6.4], "optB88-vdW": [0.0, 0.95, 3.4, 5.2, 6.5], "RPBE": [-0.16, 0.81, 4.9, 6.4, 7.5], "bonds_at_the_saddle": "C–H 1.48 Å", "log10_prefactor": 13.6}, {"step": "CH2C* + H* → CH2CH*", "times": "7/2", "rev-vdW-DF2": [0.51, 0.88, 3.4, 5.1, 6.2], "r²SCAN+rVV10": [0.62, 1.01, 2.1, 4.0, 5.3], "optB88-vdW": [0.47, 0.86, 3.6, 5.2, 6.4], "RPBE": [0.46, 0.91, 3.1, 4.8, 6.0], "bonds_at_the_saddle": "C–H 1.58 Å", "log10_prefactor": 12.8}, {"step": "CH2CH* + H* → C2H4*", "times": "7/2", "rev-vdW-DF2": [0.2, 0.5, 7.4, 8.4, 9.1], "r²SCAN+rVV10": [0.22, 0.52, 7.3, 8.3, 9.0], "optB88-vdW": [0.18, 0.52, 7.3, 8.3, 9.0], "RPBE": [0.16, 0.51, 7.4, 8.3, 9.0], "bonds_at_the_saddle": "C–H 1.70 Å", "log10_prefactor": 12.8}, {"step": "C2H4* → C2H4(g)", "times": "7/2", "rev-vdW-DF2": [1.4, 1.4, 2.4, 5.0, 6.7], "r²SCAN+rVV10": [1.69, 1.69, -0.7, 2.4, 4.5], "optB88-vdW": [1.25, 1.25, 4.0, 6.3, 7.8], "RPBE": [0.61, 0.61, 10.8, 11.9, 12.6], "log10_prefactor": 17.2}, {"step": "C* + H* → CH*", "times": "2", "rev-vdW-DF2": [1.04, 2.1, 4.0, 5.4], "r²SCAN+rVV10": [0.25, 1.1, 1.4, 3.5, 4.9], "optB88-vdW": [0.1, 1.05, 2.0, 3.9, 5.3], "RPBE": [-0.11, 1.03, 2.2, 4.1, 5.5], "bonds_at_the_saddle": "C–H 1.53 Å", "log10_prefactor": 13.2}, {"step": "CH* + H* → CH2*", "times": "3", "rev-vdW-DF2": [0.65, 0.69, 5.7, 7.0, 8.0], "r²SCAN+rVV10": [0.65, 0.7, 5.6, 6.9, 7.9], "optB88-vdW": [0.65, 0.71, 5.5, 6.9, 7.9], "RPBE": [0.62, 0.68, 5.8, 7.1, 8.1], "bonds_at_the_saddle": "C–H 1.50 Å", "log10_prefactor": 13.1}, {"step": "CH2* + H* → CH3*", "times": "3", "rev-vdW-DF2": [0.11, 0.5, 6.8, 7.8, 8.6], "r²SCAN+rVV10": [0.19, 0.62, 5.5, 6.8, 7.7], "optB88-vdW": [0.01, 0.44, 7.4, 8.3, 9.0], "RPBE": [0.02, 0.45, 7.3, 8.2, 8.9], "bonds_at_the_saddle": "C–H 1.72 Å", "log10_prefactor": 12.2}, {"step": "CH3* + H* → CH4*", "times": "3", "rev-vdW-DF2": [0.46, 1.06, 2.0, 4.1, 5.6], "r²SCAN+rVV10": [0.7, 1.21, 0.3, 2.7, 4.4], "optB88-vdW": [0.29, 1.0, 2.6, 4.6, 6.0], "RPBE": [-0.03, 0.9, 3.7, 5.5, 6.7], "bonds_at_the_saddle": "C–H 1.51 Å", "log10_prefactor": 13.4}, {"step": "CH4* → CH4(g)", "times": "3", "rev-vdW-DF2": [0.12, 0.12, 11.6, 11.6, 11.6], "r²SCAN+rVV10": [11.5, 11.5, 11.5], "optB88-vdW": [0.15, 0.15, 11.2, 11.3, 11.3], "RPBE": [-0.05, 0.0, 13.0, 13.1, 12.8], "log10_prefactor": 12.6}]}]}, "competing_reactions": {"fastest_steps_of_each_reactant_and_ligand": {"Co(iPr-amd)2*": [{"step": "Co(iPr-amd)2* → Co(CH3CH(CH2)NC(CH3)NCH(CH3)CH3)(iPr-amd)* + H*", "values": "as above"}, {"step": "Co(iPr-amd)2* → Co(iPr-amd)* + iPr-amd*", "note": "Its top is the highest of several saddles.", "rev-vdW-DF2": [-1.31, 0.62, 4.1, 5.2, 5.9], "r²SCAN+rVV10": [7.4, 7.9, 8.2], "optB88-vdW": [-1.06, 0.81, 2.1, 3.5, 4.5], "RPBE": [-0.94, 1.41, -4.3, -1.8, 0.0], "bonds_at_the_saddle": "Co–N 2.64 Å", "log10_prefactor": 10.6}, {"step": "Co(iPr-amd)2* → Co(iPr-amd)2(g)", "rev-vdW-DF2": [2.75, 2.75, -8.0, -2.9, 0.6], "r²SCAN+rVV10": [2.15, 2.15, -1.6, 2.4, 5.1], "optB88-vdW": [2.95, 2.95, -10.2, -4.7, -0.9], "RPBE": [-0.74, 0.0, 13.0, 13.1, 13.1], "log10_prefactor": 21.3}], "AlI3*": [{"step": "AlI3* → AlI* + 2 I*, with no saddle by assumption", "values": "as above"}, {"step": "AlI3* → AlI2* + I*", "rev-vdW-DF2": [-0.5, 11.1, 11.3, 11.5], "r²SCAN+rVV10": [-0.61, 0.19, 10.4, 10.7, 11.0], "optB88-vdW": [-0.5, 0.08, 11.5, 11.7, 11.8], "RPBE": [-0.59, 0.11, 11.2, 11.4, 11.6], "bonds_at_the_saddle": "Al–I 3.51 Å", "log10_prefactor": 12.4}, {"step": "AlI3* → AlI3(g)", "rev-vdW-DF2": [3.56, 3.56, -19.5, -13.1, -8.7], "r²SCAN+rVV10": [3.9, 3.9, -23.2, -16.2, -11.2], "optB88-vdW": [3.36, 3.36, -17.4, -11.4, -7.2], "RPBE": [2.09, 2.09, -3.9, -0.3, 2.3], "log10_prefactor": 18.1}], "H2*": [{"step": "H2* → H2(g)", "values": "as above"}, {"step": "H2* → 2 H*", "rev-vdW-DF2": [-1.43, 0.07, 10.5, 10.5, 10.6], "r²SCAN+rVV10": [-1.67, 0.01, 11.1, 11.1, 11.1], "optB88-vdW": [-1.3, 0.08, 10.3, 10.4, 10.5], "RPBE": [-1.2, 0.15, 9.6, 9.8, 10.0], "bonds_at_the_saddle": "H–H 0.76 Å", "log10_prefactor": 11.1}], "iPr-amd*": [{"step": "iPr-amd* → CH3CH(CH2)NC(CH3)NCH(CH3)CH3* + H*", "values": "as above"}]}, "the_precursor_alone": {"about": "One dose and purge of the precursor on the clean face at 400 °C, in rev-vdW-DF2's simulation.", "gases_given_off_less_taken_up_per_nm2": {"H2(g)": 7.7, "CH3CN(g)": 0.91, "Co(iPr-amd)2(g)": -0.53, "HCN(g)": 0.05}, "left_on_each_nm2": {"C2*": 2.2, "CN*": 1.2, "C*": 1.0, "Co*": 0.21}, "one_of_its_routes": "Co(iPr-amd)2(g) → Co(s) + 2 CH3CN(g) + 14 H2(g) + 4 C2* + 2 CN* + 2 C*", "steps": [{"step": "Co(iPr-amd)2(g) → Co(iPr-amd)2*", "values": "as above"}, {"step": "Co(iPr-amd)2* → Co(CH3CH(CH2)NC(CH3)NCH(CH3)CH3)(iPr-amd)* + H*", "values": "as above"}, {"step": "Co(CH3CH(CH2)NC(CH3)NCH(CH3)CH3)(iPr-amd)* → Co(iPr-amd)* + CH3CH(CH2)NC(CH3)NCH(CH3)CH3*", "values": "as above"}, {"step": "Co(iPr-amd)* → Co* + iPr-amd*", "values": "as above"}, {"step": "iPr-amd* → CH3CH(CH2)NC(CH3)NCH(CH3)CH3* + H*", "values": "as above"}, {"step": "CH3CH(CH2)NC(CH3)NCH(CH3)CH3* → CH3CH(CH)NC(CH3)NCH(CH3)CH3* + H*", "times": "2", "values": "as above"}, {"step": "CH3CH(CH)NC(CH3)NCH(CH3)CH3* → CH3CH(CH3)NC(CH3)N* + CH3CHCH*", "times": "2", "values": "as above"}, {"step": "CH3CH(CH3)NC(CH3)N* → CH3CH(CH2)NC(CH3)N* + H*", "times": "2", "values": "as above"}, {"step": "CH3CH(CH2)NC(CH3)N* → CH3C(N)NCH(CH2)CH2* + H*", "times": "2", "values": "as above"}, {"step": "CH3C(N)NCH(CH2)CH2* → CH3C(N)NCH(CH)CH2* + H*", "times": "2", "values": "as above"}, {"step": "CH3C(N)NCH(CH)CH2* → CH3C(N)N* + CH2CHCH*", "times": "2", "values": "as above"}, {"step": "CH3C(N)N* → CH3CN* + N*", "times": "2", "values": "as above"}, {"step": "CH2CHCH* → CHCHCH* + H*", "times": "2", "values": "as above"}, {"step": "CH3CHCH* → CH3CHC* + H*", "times": "2", "values": "as above"}, {"step": "CHCHCH* → C2H2* + CH*", "times": "2", "values": "as above"}, {"step": "CH3CHC* → CH3CC* + H*", "times": "2", "values": "as above"}, {"step": "CH3CC* → CH2CC* + H*", "times": "2", "values": "as above"}, {"step": "CH2CC* → CHCC* + H*", "times": "2", "values": "as above"}, {"step": "CH3CN* → CH3CN(g)", "times": "2", "values": "as above"}, {"step": "CHCC* → C2* + CH*", "times": "2", "values": "as above"}, {"step": "C2H2* → CHC* + H*", "times": "2", "values": "as above"}, {"step": "CHC* → C2* + H*", "times": "2", "values": "as above"}, {"step": "CH* → C* + H*", "times": "4", "values": "as above"}, {"step": "C* + N* → CN*", "times": "2", "values": "as above"}, {"step": "2 H* → H2*, with no saddle by assumption", "times": "14", "values": "as above"}, {"step": "H2* → H2(g)", "times": "14", "values": "as above"}, {"step": "Co* → Co(s)", "values": "as above"}]}, "by_thermodynamics": {"about": "Each reactant's most favourable overall reaction by itself or with the film, whatever its rate, among the calculated solids and this network's gases, by rev-vdW-DF2's free energy at 300 °C.", "Co(iPr-amd)2": {"reaction": "4 CoAl(s) + Co(iPr-amd)2(g) → 4 AlN(s) + 5 Co(s) + 15/2 C(s) + 17/2 CH4(g)", "electronic energy, and free energy at 200, 300 and 400 °C with each gas at 1 bar, in eV": {"rev-vdW-DF2": [-12.08, -17.25, -18.17, -19.05], "r²SCAN+rVV10": [-13.03, -18.2, -19.11, -20.0], "optB88-vdW": [-12.96, -18.13, -19.04, -19.93], "RPBE": [-10.82, -15.99, -16.9, -17.79]}, "agreement": "The functionals agree on the sign at 300 °C, where they differ by up to 2.21 eV, or 12% of its mean size."}, "AlI3": "none", "H2": "none"}, "decomposition_in_the_gas": {"method": "Single points in Gaussian bases in our DFT code, on PBE0-D3(BJ) structures, for the single steps that a search with the learned potential OrbMol-v2 found likeliest. Saddles have transition-state theory's rates, and bonds that break without one a ceiling, from rejoining at every collision. The rates are for 10 Pa of the vapour in 100 Pa of N2, and are forward ones alone, so less is lost where the products rejoin. Surfaces, chains and routes of several steps aren't counted, and can be far faster. Against 5 measured rates of silanes' and aluminium alkyls' eliminations at high pressure, the rates were off by a mean factor of 18.1 in ωB97M-V, 19.8 in PBE0-D3(BJ) and 86.0 in r²SCAN-D4. As free-energy barriers, in ωB97M-V, 8 differences between them of over 0.2 eV (0.68 on average) were 29% off, and 100% had the right sign. So ωB97M-V missed our pass mark (tenfold, with differences under 50% off and 85% right in sign). No transition metal's rate was checked, nor the slowing at low pressure. These rates aren't in the simulation.", "Co(iPr-amd)2": {"fastest_at_400_°C": "Co(iPr-amd)2 → CoH(iPr-amd) + CH3CH(CH3)NC(CH3)NC(CH3)CH3", "log10 of the calculated channels' forward rate per second at 200, 300 and 400 °C": {"ωB97M-V": [-5.5, -2.3, 0.0], "PBE0-D3(BJ)": [-6.2, -1.9, 0.3], "r²SCAN-D4": [-5.7, -0.9, 1.3], "ωB97M(2)": [-6.5, -2.5, -0.1]}}, "AlI3": {"fastest_at_400_°C": "AlI3 → AlI2 + I", "log10 of a ceiling on the calculated channels' forward rate per second at 200, 300 and 400 °C": {"ωB97M-V": [-21.0, -15.3, -11.3], "PBE0-D3(BJ)": [-20.9, -15.2, -11.2], "r²SCAN-D4": [-20.4, -14.8, -10.9], "ωB97M(2)": [-22.0, -16.1, -12.0], "CCSD(T)": [-21.9, -16.1, -12.0]}, "notes_on_the_results": {"doubts": ["The splitting of Al2I6 isn't counted as decomposition. In ωB97M-V, 14.1% of the formula units in 10 Pa are single AlI3 at 100 °C, and 100% at 400 °C. The total lacks their reactions with each other, and the oligomers' own channels."]}}, "H2": {"fastest_at_400_°C": "H2 → 2 H", "log10 of a ceiling on the calculated channels' forward rate per second at 200, 300 and 400 °C": {"ωB97M-V": [-39.8, -31.6, -25.8], "PBE0-D3(BJ)": [-38.0, -30.1, -24.5], "r²SCAN-D4": [-39.4, -31.3, -25.6], "ωB97M(2)": [-39.8, -31.6, -25.8], "CCSD(T)": [-40.2, -31.9, -26.1]}}}}, "simulated_growth": {"about": "Simulated every 25 °C. Growth is the metal's atoms a nm² in the last cycle, and counts from 0.15. It's unlimited, as in chemical vapour deposition, if it's over 30 or if a dose of the precursor by itself still deposits over a quarter as much after 200 to 1,900 s of it, on the shared steps, which lack any traps or routes that this cycle's add. That deposit may then still be changing, by tenfold or more. What one reactant deposits otherwise is named at about that share, and etching is a net loss of the metal. Such rates assume an endless supply of gas. Self-limited growth needn't be saturated, since the cycle may clear the residues that stop a reactant by itself. A window is where growth is self-limited, the metal's share of the deposit is within 9 at.% of the film's, the precursor doesn't go on depositing with its residues, and no foreign solid is named. One is named only if it's favoured at the end of every dose (in unlimited growth, of the precursor's), among the elements and the incomplete set of compounds, nearly all binary, that were calculated. The face also has to hold over one atom a nm² of each of its foreign elements, even if only in whole ligands, so a solid may be favoured within a window too. Of several, the one that gains most for each of its atoms is named, though another may be more stable. All four functionals put every checked deposition from a halide, a carbonyl or RuO4 too far uphill, by about half of its enthalpy's mean size, so a lack of growth, or etching, may be false even where they agree.", "doubt": "As the precursor lands, a ligand already lets go of much of its hold on the metal, so its binding includes that, and its first barriers aren't those of the whole molecule. Whether a search finds such a form is partly chance, and can make similar precursors' binding differ by over 2 eV. The precursor's carbon has no sink in the model's main runs, so any that stays shuts the face, and limits the growth by assumption. A lack of deposition by the precursor alone, or a window's upper end, is therefore no sign that it's stable. In the other limit, if its carbon can also become graphite with no barrier, which may be too easy, the precursor alone first goes on depositing at 475 °C in rev-vdW-DF2. Only bare C atoms and chains become graphite, so any other fragments can jam the face, and delay that by over 100 K. Each functional takes free Co(iPr-amd)2 at its own lowest spin, with 1 unpaired electron in rev-vdW-DF2, but 3 in r²SCAN+rVV10 and 3 in RPBE. On the face they all began from rev-vdW-DF2's spin, so one that favours another may bind it too weakly, by up to several tenths of an eV. Whether rev-vdW-DF2 has a window rests on which adsorbates are assumed to crowd each other.", "rev-vdW-DF2": {"outcomes": {"50 to 225 °C": "no growth of CoAl, with solid AlN favoured", "250 °C": "self-limited growth, off the film's composition, with solid AlN favoured", "275 to 325 °C": "no growth of CoAl, with solid AlN favoured", "350 to 375 °C": "self-limited growth, with solid AlN favoured", "400 to 650 °C": "self-limited growth"}, "°C": [100, 150, 200, 250, 300, 350, 400], "Co in a cycle": [0.005, 0, 0.013, 0.15, 0.075, 0.3, 0.43], "Al in a cycle": [0, 0, 0.0087, 0.092, 0.075, 0.3, 0.43], "Co from the precursor alone, with no sink for its carbon": [0, 0, 0, 0, 0, 0, 0], "Co from the precursor alone, if its residues can form solids, and its carbon graphite, with no barrier": [0, 0.014, 0.0054, 0, 0, 0.008, 0.0084], "still_changing_in_the_last_cycle": "125 to 150 °C", "earlier_cycles_that_did_grow_where_the_last_doesn't,_if_ten_or_more": {"325 °C": 12}, "C left in broken ligands by its first dose": [13, 13, 12, 10, 8.7, 7.7, 6.6], "at_225_°C_where_the_cycles_give_no_growth": {"left_on_each_nm2": {"I*": 4.4, "NH*": 3.9, "N*": 2.2, "H*": 2.1}}}, "r²SCAN+rVV10": {"°C": [100, 150, 200, 250, 300, 350, 400], "Co in a cycle": [0, 0, 0.0051, 0.01, 0.04, 0.23], "Al in a cycle": [0, 0, 0, 0, 0, 0.034, 0.2], "Co from the precursor alone, with no sink for its carbon": [0, 0, 0, 0, 0, 0, 0], "Co from the precursor alone, if its residues can form solids, and its carbon graphite, with no barrier": [0, 0, 0.0099, 0, 0, 0, 0], "C left in broken ligands by its first dose": [15, 13, 13, 12, 9.0, 7.3, 5.6], "at_350_°C_where_the_cycles_give_no_growth": {"left_on_each_nm2": {"I*": 4.4, "N*": 3.2, "H*": 0.19}, "most_limiting_step": "NH2* + H* → NH3*, in the dose and purge of H2. Its barrier on the bare face is 1.41 eV. Made ten times faster both ways, it raises the growth a few cycles later from 0.13 to 0.27, the most of 36 tried that pile up no residue. Over the last 20 of 200 more cycles the mean growth is 0.27 with that haste, and 0.13 without."}}, "optB88-vdW": {"outcomes": {"50 to 225 °C": "no growth of CoAl, with solid AlN favoured", "250 to 325 °C": "self-limited growth, off the film's composition, with solid AlN favoured", "350 to 375 °C": "self-limited growth, with solid AlN favoured", "400 to 575 °C": "self-limited growth", "600 °C": "self-limited growth, off the film's composition", "625 °C": "no growth of CoAl", "650 °C": "etching"}, "°C": [100, 150, 200, 250, 300, 350, 400], "Co in a cycle": [0.006, 0, 0.027, 0.25, 0.26, 0.52, 0.57], "Al in a cycle": [0, 0, 0, 0.014, 0.11, 0.51, 0.57], "Co from the precursor alone, with no sink for its carbon": [0, 0, 0, 0, 0, 0, 0], "Co from the precursor alone, if its residues can form solids, and its carbon graphite, with no barrier": [0, 0.017, 0.0068, 0, 0, 0.0054, 0.024], "still_changing_in_the_last_cycle": "50 °C", "earlier_cycles_that_did_grow_where_the_last_doesn't,_if_ten_or_more": {"225 °C": 10}, "C left in broken ligands by its first dose": [12, 13, 12, 8.7, 8.1, 7.6, 7.4], "at_225_°C_where_the_cycles_give_no_growth": {"left_on_each_nm2": {"I*": 4.4, "NH*": 4.1, "N*": 2.1, "H*": 0.51}, "most_limiting_step": "H* + N* → NH*, in the dose and purge of H2. Its barrier on the bare face is 1.55 eV. Made ten times faster both ways, it raises the growth a few cycles later from 0.13 to 0.26, the most of 35 tried that pile up no residue. Over the last 20 of 200 more cycles the mean growth is 0.26 with that haste, and 0.13 without."}}, "RPBE": {"outcomes": {"50 to 425 °C": "no growth of CoAl", "450 to 500 °C": "etching", "525 to 650 °C": "etching; a dose converts or removes nearly all of the main solid within reach, so the amounts may depend on that assumed depth"}, "°C": [100, 150, 200, 250, 300, 350, 400], "Co in a cycle": [0, 0, 0, 0, 0, 0, -0.028], "Al in a cycle": [0, 0, 0, 0, 0, 0, -0.028], "Co from the precursor alone, with no sink for its carbon": [0, 0, 0, 0, 0, 0, 0], "Co from the precursor alone, if its residues can form solids, and its carbon graphite, with no barrier": [0, 0, 0, 0, 0, 0, 0], "C left in broken ligands by its first dose": [0, 0, 0, 0, 0, 0, 0], "at_400_°C_where_the_cycles_give_no_growth": {"left_on_each_nm2": {"I*": 4.4, "Co*": 0.33}}}, "rev-vdW-DF2, if every adsorbate crowds every other": {"50 °C": "no growth of CoAl", "75 to 275 °C": "no growth of CoAl, with solid AlN favoured", "300 to 575 °C": "no growth of CoAl", "600 to 650 °C": "self-limited growth"}, "rev-vdW-DF2, if a metal atom can join or leave the film with one halogen, as at a kink": {"50 to 225 °C": "no growth of CoAl, with solid AlN favoured", "250 °C": "self-limited growth, off the film's composition, with solid AlN favoured", "275 to 325 °C": "no growth of CoAl, with solid AlN favoured", "350 to 375 °C": "self-limited growth, with solid AlN favoured", "400 to 650 °C": "self-limited growth"}}, "one_simulated_cycle": {"about": "Cycle 13 of rev-vdW-DF2's simulation at 400 °C, on each nm². Only the largest amounts are given.", "doses": [{"dose": "Co(iPr-amd)2", "gases_given_off_less_taken_up": {"H2(g)": 6.5, "CH3CN(g)": 0.52, "Co(iPr-amd)2(g)": -0.43, "HCN(g)": 0.09}, "left_after_its_purge": {"I*": 4.4, "CN*": 2.1, "C2*": 1.4, "C*": 0.92, "Al*": 0.41}, "change_in_solids": {"CoAl(s)": 0.43}}, {"dose": "AlI3", "gases_given_off_less_taken_up": {"I2(g)": 1.1, "AlI3(g)": -0.93, "AlI(g)": 0.5, "I(g)": 0.1}, "left_after_its_purge": {"I*": 4.4, "CN*": 2.1, "C2*": 1.4, "C*": 0.94, "Al*": 0.81}, "change_in_solids": {}}, {"dose": "H2", "gases_given_off_less_taken_up": {"H2(g)": -8.7, "CH4(g)": 3.4, "HCN(g)": 1.1, "C2H4(g)": 0.65, "NH3(g)": 0.023, "HI(g)": 0.021, "CH3CN(g)": 0.014}, "left_after_its_purge": {"I*": 4.4, "N*": 0.98, "Al*": 0.84}, "change_in_solids": {}}]}, "simulated_window_up_to_400_°C": {"rev-vdW-DF2": "400 °C", "r²SCAN+rVV10": "none", "optB88-vdW": "400 °C", "RPBE": "none", "agreement": "The functionals disagree on whether there is one.", "rev-vdW-DF2, if every adsorbate crowds every other": "none", "rev-vdW-DF2, if a metal atom can join or leave the film with one halogen, as at a kink": "400 °C", "what the precursor's own deposition leaves of each window if its carbon can also become graphite with no barrier": {"rev-vdW-DF2": "400 °C", "optB88-vdW": "400 °C"}, "caveat": "Within rev-vdW-DF2's window, a long dose of the precursor by itself favours solid C. It might go on decomposing on that solid, which the model can't show, so a real window may end far lower.", "solids_within_a_cycle": "At 400 °C rev-vdW-DF2 favours solid AlN after Co(iPr-amd)2, by 0.86 eV an atom; and C after AlI3, by 0.73 eV an atom. The model keeps such atoms on top, for another dose to remove, so a real film may be less pure, or that solid.", "self-limited growth, without the window's other conditions": {"rev-vdW-DF2": "250 and 350 to 400 °C", "r²SCAN+rVV10": "375 to 400 °C", "optB88-vdW": "250 to 400 °C", "RPBE": "none"}}}